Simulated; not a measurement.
{"formula": "ScTiSnC", "space_group": "P6_3mc", "property": "Bader charges", "method": {"name": "r²SCAN, with Bader's analysis of the density", "program": "our DFT code", "known_error": "In our tests on over 100 crystals, our DFT code's and VASP's mean charges of an element differed by 0.01 e in the median, and by about 0.3 e at most, in perchlorates, where our DFT code's match a calculation with all the electrons."}, "notes": ["A Bader charge is not an oxidation state: in a salt it's usually smaller, and in an alloy it also counts how the atoms share the space.", "Our own script averages the atoms' charges, and gives any maximum of the density on a bond between two like atoms of a non-metal or metalloid to those atoms.", "Electrons between the atoms, as in an electride, count as an atom's unless the density has a maximum there.", "The values leave out spin–orbit coupling."], "structure": {"cell": {"a": 3.25, "c": 14.305}, "sites": [["Sc", "2b", "1/3", "2/3", 0], ["Ti", "2b", "1/3", "2/3", 0.337], ["Sn", "2b", "1/3", "2/3", 0.6752], ["C", "2a", 0, 0, 0.4104]], "relaxed_in": "r²SCAN", "starting_structure": "a calculated one from the Open Quantum Materials Database"}, "values": {"mean_charges_e": {"Sc": 1.57, "Ti": 1.54, "Sn": -0.95, "C": -2.16}, "mean_basin_volumes_Å3": {"Sc": 10.8, "Ti": 10.1, "Sn": 28.9, "C": 15.7}}, "ground_state": {"method": "r²SCAN", "program": "our DFT code", "energy_above_hull_meV_per_atom": 44, "magnetic_order": "none"}, "run_times": {"this_property": ["Our DFT code, r²SCAN single point with Bader charges (8 atoms, 900 k-points): 29 s on 4 vCPUs (AMD EPYC)."]}}